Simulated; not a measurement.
{"title": "A matched pair for the selective deposition of HfO₂: Hf(NMe₂)₄, with aniline as the inhibitor, on NH-covered TaN and on HfO₂", "precursor": "Hf(NMe₂)₄ [tetrakis(dimethylamido)hafnium]", "inhibitor": "aniline", "co-reactant": "H₂O [water]", "series": ["Selective deposition: Hf(NMe₂)₄ [tetrakis(dimethylamido)hafnium], after aniline, on two surfaces. The first is each member in turn, and the second is amorphous HfO₂ with 6.7 OH per nm²"], "method": "Plane-wave PAW DFT, on periodic slabs. Learned potentials quenched any glass and proposed the poses and paths, and r²SCAN+rVV10 refined the lowest, so it gives the structures, bond lengths and charges. The other functionals' energies are single points on those structures, with hybrids only where the slab has a gap. A lower pose or path may exist, and only a few sorts of first reaction were searched. On a layer those were up to three sorts at what is left of the surface, and one attack on the inhibitor.", "known_errors": "Such calculations failed our test of whether they predict a measured selectivity. A kinetic rule, which we fixed beforehand, turned their energies into a call of growth on one surface, on the other, or with no selectivity. It was right for 22 of 50 published cases (44%), where always saying “no selectivity” is right for 25. Of the 25 selective cases it got 6 and had 3 backwards, and it called 9 of the other 25 selective. Where all the functionals agreed it was right for 19 of 38. On 24 further cases it got 11, as does that same guess. This tests the slabs, the energies and that rule together, and says nothing of any one energy's accuracy. The simpler comparisons of rates that are given here weren't tested themselves, and neither they nor the methods' agreement should be read as a forecast of whether or where a film grows. Each surface is one small, ideal patch, which is taken to stay as it is. A rate is that of the most reactive site that was found, however scarce, so a face with few such sites can seem as reactive as one with many. Steps, grain boundaries, dirt, later reactions, the precursor's decomposition in the gas and the growth of nuclei are left out, so a ratio of first steps' rates isn't a film's selectivity. This method's transition states missed our check against measurements: r²SCAN+rVV10 put 18 of 19, mostly of small molecules on silicon and metals, lower against the gas than experiments do, and was off by 0.38 eV on average (76% of their mean size, or 3.7 decades in a rate at 250 °C), and rev-vdW-DF2 by 0.30 eV (59%). A second check judged r²SCAN+rVV10's mean errors by pass marks that we fixed beforehand. Its measurements are mostly of small molecules, and its desorptions mostly of weakly bound ones, near 200 K. The 55 free-energy barriers to desorption from metals were 22% off, mostly too high, which passes, but is no better than guessing one value for all (rev-vdW-DF2 was 30% off, mostly too low, and misses). Without Au and Ag r²SCAN+rVV10's error is 32%, which would miss. The 31 on bare oxides and graphite were 18% off, which passes (rev-vdW-DF2 was 29% off, and misses). The 20 prefactors of desorption were 1.5 decades off, mostly too high, which only just passes, but is no better than guessing one value for all. The 16 free-energy barriers to a first reaction on metals were 26% off, mostly too low, which misses (rev-vdW-DF2 was 26% off, mostly too low, and misses). The 14 free-energy barriers to a layer's decomposition on metals were 51% off, mostly too high, which misses, and is no better than guessing one value for all (rev-vdW-DF2 was 50% off, and misses). The worst was four times too high, in a perfect layer that left its fragments no free site, and 3 more layers gave no value. The 10 chances that a precursor reacts at a collision were 4.2 decades off, too high in 8, which misses, and is no better than guessing one value for all (rev-vdW-DF2 was 4.0 decades off, too high in 8, and misses). About half of those references are our estimates from the dose that saturates a face, whereas the calculation is for its best site. The 12 chances that H₂ or CH₄ reacts at a collision with a metal were 1.6 decades off, too high in 12, which passes (rev-vdW-DF2 was 1.0 decades off, too high in 10, and passes). The 43 full layers' densities were 27% off, which misses. On metals the outcome was right for 42 of 43 molecules that react on heating, and 18 of 27 that leave whole, which misses. Another 5 of its slowest cases hadn't ended. No rate was checked for a precursor of Mo, Ru or Hf, on a native oxide, or for any precursor on a layer.", "definitions": "Energies are electronic ones, in eV, with no zero-point term. A binding energy, a top and a reaction energy count from the surface and the molecule apart, and are negative where they lie lower. A reaction's top is its highest saddle, or what stands in for one, and its products may lie higher still. Its barrier is that top above the whole molecule's bound state, as it's given. No barrier was searched between that state and the gas or a path's start, so the desorption barrier is taken as the binding's size. A reaction's values are those of the site where its path was followed, and its product may lie lower at another. A table of the fastest reaction's rates takes each method's own fastest at each temperature. But on a layer each reaction's way in from the gas was followed too, and gives the top where it's the harder step. A layer's loss counts from the intact layer, with any co-reactant apart. It's that of one of the better-held molecules, so a weaker one may go sooner, and the last ones later. A method that has no value for it is given r²SCAN+rVV10's in the fates. Those and the uptakes are a freshly dosed layer's, before any co-reactant. A star marks what is bound to the surface, and ·H a molecule or ligand that has taken up a hydrogen.", "rates": {"about": "Rates are by transition-state theory, from each named method's energies on r²SCAN+rVV10's structures, with a value for each temperature. The spread is the range of the methods' logarithms. rev-vdW-DF2 and optB88-vdW are close kin, so their agreement shows little. Gases are ideal, with their translation, rigid rotation, symmetry number and spin. Calculated vibrations are r²SCAN+rVV10's harmonic ones, of the whole molecule and of the surface's light atoms that it engages. A small imaginary one counts as real, and any under 50 cm⁻¹ is raised to that. Estimated vibrations come from a rule of ours, which turns a gas's rigid motions into soft vibrations and is fitted to calculated ones, so their prefactors are only typical ones. On 919 calculated states, most of them outside that fit, it misses the free energy's thermal part by 12% on average (about 13-fold in a rate at 280 °C), and by far more with bulky ligands, so it's shifted to match a like calculated state where there is one. For a bulky precursor that is bonded or reacting on an insulator's layer, that shift instead comes from fits of ours to how tightly its structure is held, made on about 4,000 calculated states. With each face left out in turn, they miss those states' thermal part by 5% on average (about threefold in a rate at 250 °C). They're less sure in the most crowded states, and at a top that is no saddle. Every site is taken to cover 0.2 nm², to match the calculated one, to ignore its neighbours and to trap each molecule that strikes it while it's empty. Desorption follows from that by detailed balance. “At once” marks a constant over kT/h, about 10¹³ s⁻¹, where this theory fails and no spread is given. A reaction's rate is how fast an unreacted site is converted for good, if that were its only reaction. A product can fall back until its by-product leaves, or until a further step uses it up, which is assumed to take a second. Only the time that a site spends unreacted is counted, so a rate can exceed that step's. A layer's group that leaves as a molecule counts as lost only once it's in the gas. The rate includes the wait for a molecule, so it can't exceed the collisions, and methods that all reach that limit may still differ on the barrier. Tunnelling, other conformers and a weakly bound molecule's free gliding are left out, so the spread isn't the whole error. These are single steps on an ideal face, and not rates of growth.", "celsius": [150, 250, 350], "pressures_Pa": {"precursor": 10, "inhibitor": 100, "co-reactant": 100}}, "surfaces": {"NH-covered TaN": {"is": "θ-TaN(0001), with a full layer of NH in the places of the next N", "note": "θ-TaN has the structure of WC, and isn't the usual hexagonal phase, ε. Barrier films are mostly cubic or amorphous. The full, ordered layer is an idealised ending.", "work_function_eV": {"r²SCAN+rVV10": 2.92}}, "HfO₂": {"is": "amorphous HfO₂ with 6.7 OH per nm²", "note": "This is one patch of 1.2 nm² of one glass, whose sites differ from each other and from other patches'.", "slab's_band_edges_from_the_vacuum_eV": {"r²SCAN+rVV10": {"highest_filled": -5.69, "lowest_empty": -1.4}, "HSE06-D3(BJ)": {"highest_filled": -6.39, "lowest_empty": -1.07}}}}, "precursor_on_the_clean_surfaces": {"NH-covered TaN": {"cell": "0.89 nm², 108 atoms before the gas, 3×3 k-points and 510 eV", "doubts": ["Some of these results are doubtful; see the notes after them."], "whole_molecule": {"held_by": "no bond or hydrogen bond, going by distances", "shortest_distances_Å": {"its H to the face's H": 2.03}, "bader_charge_of_the_bound_molecule_e": 0.01, "binding_energy_eV": {"r²SCAN+rVV10": -0.97, "rev-vdW-DF2": -0.79, "optB88-vdW": -1.12, "spread": "0.33 eV (34%)"}, "vibrations": "calculated", "desorption": {"log10_rate_constant_per_second": {"r²SCAN+rVV10": [9.1, 11.2, 12.5], "rev-vdW-DF2": [11.3, 12.9, "at once"], "optB88-vdW": [7.4, 9.7, 11.3], "spread": [3.9, 3.2, null]}}}, "fastest_reaction_by_r²SCAN+rVV10_at_250_C": {"equation": "N–H* + Hf(NMe₂)₄ → N–Hf(NMe₂)₃* + HNMe₂", "doubts": ["Some of these results are doubtful; see the notes after them."], "sort": "exchange of its NMe₂ with the face's N–H", "lengths_at_its_top_Å": {"N–H, parting": 1.18, "H–N, forming": 1.45, "Hf–N, forming": 2.62}, "the_same_with_the_product_settled_to_a_lower_form_which_the_rates_do_not_use_eV": {"r²SCAN+rVV10": -1.38, "rev-vdW-DF2": -0.99, "optB88-vdW": -1.19, "spread": "0.39 eV (28%)"}, "desorption_barrier_of_the_by_product_eV": "The products lie under 0.1 eV higher apart than where the path ended, which may be a strained state.", "vibrations": "calculated", "notes_on_the_results": {"doubts": ["On its path the molecule comes near its periodic image, so the values include that contact."]}}, "notes_on_the_results": {"doubts": ["The single point of the bound molecule has a force of 0.17 eV/Å, where the run that made its structure had 0.02. That run had no spin, and the single point has moments."]}}, "HfO₂": {"cell": "1.19 nm², 105 atoms before the gas, 1×1 k-points and 540 eV", "doubts": ["Some of these results are doubtful; see the notes after them."], "whole_molecule": {"held_by": "1 bond between its Hf and the face's O, 1 bond between its N and the face's Hf and 1 hydrogen bond between its N and the face's H", "shortest_distances_Å": {"its Hf to the face's O": 2.13, "its N to the face's Hf": 2.33, "its N to the face's H": 1.88}, "its_most_stretched_bond": "Hf–N, by 11%", "bader_charge_of_the_bound_molecule_e": 0.07, "binding_energy_eV": {"r²SCAN+rVV10": -2.19, "rev-vdW-DF2": -1.83, "optB88-vdW": -2.14, "HSE06-D3(BJ)": -2.18, "ωB97M-V": -2.24, "spread": "0.41 eV (19%)"}, "vibrations": "calculated", "desorption": {"log10_rate_constant_per_second": {"r²SCAN+rVV10": [-2.5, 2.2, 5.5], "rev-vdW-DF2": [5.7, 8.3], "optB88-vdW": [-1.9, 2.7, 5.9], "HSE06-D3(BJ)": [-2.4, 2.3, 5.5], "ωB97M-V": [-3.2, 5.0]}}}, "fastest_reaction_by_r²SCAN+rVV10_at_250_C": {"equation": "O–H* + Hf(NMe₂)₄ → O–Hf(NMe₂)₃* + HNMe₂", "doubts": ["Some of these results are doubtful; see the notes after them."], "sort": "exchange of its NMe₂ with the face's O–H", "lengths_at_its_top_Å": {"O–H, parting": 1.1, "Hf–O, forming": 2.56}, "desorption_barrier_of_the_by_product_eV": {"r²SCAN+rVV10": 1.08, "rev-vdW-DF2": 0.94, "optB88-vdW": 1.08, "HSE06-D3(BJ)": 0.92, "ωB97M-V": 1.17, "spread": "0.25 eV (23%)"}, "vibrations": "calculated and estimated", "notes_on_the_results": {"doubts": ["Another proposed path, which might be lower, came to nothing in DFT."]}}, "other_reactions": [{"equation": "Hf(NMe₂)₄ → HfC₈H₂₄N₄(H)*, with what it took from the face in brackets", "no_result": "DFT followed it, but its top, its product or its rate was unsound, so its values are left out. As calculated it wasn't clearly faster than those that are given, though it might be."}, {"equation": "Hf(NMe₂)₄ → Hf(NMe₂)₃* + NMe₂*", "no_result": "DFT followed it, but its top, its product or its rate was unsound, so its values are left out. As calculated it wasn't clearly faster than those that are given, though it might be."}], "notes_on_the_results": {"doubts": ["The face has rearranged under the bound molecule, in that 1 of its Hf–O bonds parted. The binding includes that, and no barrier to it was searched for."]}}}, "inhibitor_on_the_clean_surfaces": {"NH-covered TaN": {"cell": "0.89 nm², 108 atoms before the gas, 3×3 k-points and 510 eV", "doubts": ["Some of these results are doubtful; see the notes after them."], "whole_molecule": {"held_by": "no bond or hydrogen bond, going by distances", "shortest_distances_Å": {"its C to the face's H": 2.62}, "bader_charge_of_the_bound_molecule_e": 0.01, "binding_energy_eV": {"r²SCAN+rVV10": -0.62, "rev-vdW-DF2": -0.5, "optB88-vdW": -0.66, "spread": "0.16 eV (26%)"}, "vibrations": "calculated", "desorption": {"log10_prefactor_per_second_at_250_C": 16.4, "log10_rate_constant_per_second": {"r²SCAN+rVV10": [10.3, 11.5, 12.2], "rev-vdW-DF2": [11.7, 12.6, "at once"], "optB88-vdW": [9.7, 11.0, 11.9], "spread": [2.0, 1.6, null]}}}, "reactions": "None was found, of the sorts that are searched.", "notes_on_the_results": {"doubts": ["The single point of the bound molecule has a force of 0.16 eV/Å, where the run that made its structure had 0.03. That run had no spin, and the single point has moments."]}}, "HfO₂": {"cell": "1.19 nm², 105 atoms before the gas, 1×1 k-points and 540 eV", "whole_molecule": {"held_by": "1 bond between its N and the face's Hf and 1 hydrogen bond between its H and the face's O", "shortest_distances_Å": {"its N to the face's Hf": 2.45, "its H to the face's O": 1.93}, "bader_charge_of_the_bound_molecule_e": 0.05, "binding_energy_eV": {"r²SCAN+rVV10": -1.4, "rev-vdW-DF2": -1.18, "optB88-vdW": -1.42, "HSE06-D3(BJ)": -1.54}, "vibrations": "calculated", "desorption": {"log10_prefactor_per_second_at_250_C": 18.3, "log10_rate_constant_per_second": {"r²SCAN+rVV10": [3.1, 6.0, 8.0], "rev-vdW-DF2": [5.7, 8.1, 9.7], "optB88-vdW": [2.8, 5.8, 7.8], "HSE06-D3(BJ)": [1.4, 4.7, 6.9], "ωB97M-V": [1.9, 5.1, 7.2], "spread": [3.4, 2.8]}}}, "fastest_reaction_by_r²SCAN+rVV10_at_250_C": {"equation": "OH* + aniline → NHPh* + H₂O", "sort": "condensation of its N–H with the face's O–H group", "lengths_at_its_top_Å": {"N–H, parting": 1.44, "H–O, forming": 1.11, "Hf–N, forming": 2.28}, "reaction_energy_with_the_by_product_in_the_gas_eV": {"r²SCAN+rVV10": 0.28, "rev-vdW-DF2": 0.39, "optB88-vdW": 0.29, "HSE06-D3(BJ)": 0.1, "ωB97M-V": 0.25, "spread": "0.29 eV (104%)"}, "desorption_barrier_of_the_by_product_eV": {"r²SCAN+rVV10": 0.63, "rev-vdW-DF2": 0.58, "optB88-vdW": 0.65, "HSE06-D3(BJ)": 0.58, "ωB97M-V": 0.6, "spread": "0.07 eV (11%)"}, "vibrations": "calculated", "log10_prefactor_per_second_at_250_C": 13.2}, "other_reactions": [{"equation": "aniline → aniline*, which only swaps a proton with the face", "doubts": ["Some of these results are doubtful; see the notes after them."], "r²SCAN+rVV10": {"reaction_energy_eV": -1.37}, "notes_on_the_results": {"doubts": ["At 250 °C its product mostly falls back.", "Its saddle is very loose, or another motion's.", "Bonds other than its own changed too, and the energies include that.", "Its product is the whole molecule again, so its energy is no scission's, and its rate is only that of the swap."]}}]}}, "inhibitor_layers": {"NH-covered TaN": {"no_layer": "No layer was built, since by r²SCAN+rVV10 the whole molecule leaves within a second even at 100 °C, and no reaction that was found would leave a lasting product within an hour at 1 kPa and up to 400 °C."}, "HfO₂": {"form": "a layer of C₆H₆N from aniline, held by N–Hf bonds, in place of some of the face's OH (aniline + OH* → C₆H₆N* + H₂O)", "molecules_in_the_cell": 5, "molecules_per_nm2": 4.2, "height_Å": 4.2, "bonds_to_the_face": {"N–Hf": {"for_each_molecule": 1.6, "mean_Å": 2.26}}, "share_of_the_face_hidden_from_above": 0.95, "widest_opening_from_above_Å": 1.2, "widest_opening_with_one_missing_Å": 2.3, "face's_protons_left_in_the_cell": {"O–H": 3}, "energy_of_adding_the_first_eV": {"r²SCAN+rVV10": 0.23, "rev-vdW-DF2": 0.34, "optB88-vdW": 0.24, "HSE06-D3(BJ)": 0.04, "ωB97M-V": 0.19, "spread": "0.30 eV (130%)"}, "loss_by_heat": {"equation": "C₆H₆N* + H* → aniline", "doubts": ["Some of these results are doubtful; see the notes after them."], "reaction_energy_with_the_by_product_in_the_gas_eV": {"r²SCAN+rVV10": 1.11, "rev-vdW-DF2": 0.84, "optB88-vdW": 1.06, "HSE06-D3(BJ)": 1.26, "ωB97M-V": 1.13, "spread": "0.42 eV (38%)"}, "vibrations": "calculated and estimated", "log10_rate_per_molecule_per_second": {"r²SCAN+rVV10": [4.8, 6.9], "rev-vdW-DF2": [6.7, 8.0], "optB88-vdW": [0.9, 4.2, 6.4], "HSE06-D3(BJ)": [0.2, 3.6, 5.9], "ωB97M-V": [0.3, 3.7, 6.0]}, "notes_on_the_results": {"doubts": ["A stretch of its way has no located saddle, and a higher one may lie there.", "Its top has no imaginary vibration among the atoms that were moved, so it's very flat, or needs more of the face to move.", "The layer is crowded, in that its weakest molecule gains 0.5 eV less than a lone one in r²SCAN+rVV10. Any one molecule's loss can relieve that, so a fast loss may only thin the layer."]}}, "loss_by_H₂O": {"equation": "C₆H₆N* + H₂O → aniline + OH*", "doubts": ["Some of these results are doubtful; see the notes after them."], "reaction_energy_with_the_by_product_in_the_gas_eV": {"r²SCAN+rVV10": -0.2, "rev-vdW-DF2": -0.23, "optB88-vdW": -0.03, "HSE06-D3(BJ)": 0.04, "ωB97M-V": -0.04, "spread": "0.27 eV (135%)"}, "vibrations": "calculated", "log10_rate_per_molecule_per_second": {"r²SCAN+rVV10": [4.2, 4.4, 4.0], "rev-vdW-DF2": [3.4, 3.1], "optB88-vdW": [4.4, 4.0, 3.7], "HSE06-D3(BJ)": [3.1, 2.9, 2.7], "ωB97M-V": [3.3, 3.4, 3.1]}, "notes_on_the_results": {"doubts": ["A stretch of its way has no located saddle, and a higher one may lie there.", "One of its bonds parts where no saddle was located, so its saddle is that of another stage.", "The layer is crowded, in that its weakest molecule gains 0.5 eV less than a lone one in r²SCAN+rVV10. Any one molecule's loss can relieve that, so a fast loss may only thin the layer."]}}, "notes_on_the_results": {"doubts": ["At 200 °C, with the inhibitor at 100 Pa and what it gives off at 0.1 Pa, this layer's free energy is about 1.2 eV a cell above that of the clean face, by r²SCAN+rVV10 and a lone molecule's thermal terms. So it would fill only with more of the inhibitor, or less of that gas."]}}}, "comparison": {"about": "These are calculated steps on ideal slabs, and no forecast of whether or where a film grows, even where the methods agree. A rule that we built on such steps called 22 of 50 published cases of selective deposition rightly (44%), where always saying “no selectivity” gets 25. What follows comes from the same states as the rates above. The precursor's uptake is how often an empty site gains it for at least a second. Where the bound molecule stays that long, every collision is assumed to count, less any that a calculated saddle before that state turns back. Otherwise it's the collisions times the chance of its likeliest reaction that leaves its central atom there. It has a range where a product can fall back or carry that atom off, or where the whole molecule, if it ignored its neighbours, would fill most sites but leaves within a second, as the further step that uses that state up takes a second or no time. Where r²SCAN+rVV10 has a by-product leave within that second, its calculated exit is the further step, and gives no range. By our own criterion the inhibitor stays where a lone molecule takes the layer's form within 100 s at 100 Pa, and then can't return to the gas within a second. A form that loses an H to a metal, or an acidic one to a bare metallic nitride's N or a metal's adsorbed O (whose hop to the metal is assumed), stays instead unless it's over 0.2 eV uphill in free energy, with that H adsorbed or gone as H₂ at 0.1 Pa, and always where we lack the H's energy. The layer is then taken to be complete, unless heat removes one of its molecules, or takes one over the top of a scission on a metal (other than a β hydrogen's), within a second, which may only thin it, and the precursor then has no rate. Nor has it where a form that wouldn't last crosses such a top, or loses one of two fragments other than H, sooner than it returns to the gas. Otherwise, where no form stays the surface is taken to be clean, though a few molecules may still break there, and where only another form does, whose layer wasn't calculated, the precursor has no rate. A layer is full by our own cut-off on what a further molecule gains, and a missing molecule's site is as it was before the inhibitor came. Further bonds, cross-links and reactions of a molecule's leftover ligands are left out, and only a few sorts of loss were searched. A form that has given off a by-product is assumed not to return, though on a hydroxylated oxide it might, by taking a neighbouring OH's proton.", "the_inhibitor's_fate": {"NH-covered TaN": {"r²SCAN+rVV10": ["doesn't stay", "doesn't stay", "doesn't stay"], "rev-vdW-DF2": ["doesn't stay", "doesn't stay", "doesn't stay"], "optB88-vdW": ["doesn't stay", "doesn't stay", "doesn't stay"]}, "HfO₂": {"r²SCAN+rVV10": ["thins or decomposes", "thins or decomposes", "thins or decomposes"], "rev-vdW-DF2": ["thins or decomposes", "thins or decomposes", "thins or decomposes"], "optB88-vdW": ["thins or decomposes", "thins or decomposes", "thins or decomposes"], "HSE06-D3(BJ)": ["thins or decomposes", "thins or decomposes", "thins or decomposes"], "ωB97M-V": ["reacts too slowly to stay", "thins or decomposes", "thins or decomposes"]}}, "log10_of_the_precursor's_uptake_on_NH-covered TaN_over_that_on_HfO₂": {"without the inhibitor": {"rev-vdW-DF2": [-12.8, -12.4, -12.0], "optB88-vdW": [-9.3, -9.6, -9.8]}}, "at_250_C": {"the inhibitor": "By r²SCAN+rVV10, on NH-covered TaN the inhibitor doesn't stay, and on HfO₂ it thins or decomposes. On HfO₂ heat removes a better-held molecule of the layer in very roughly 10^-5 s (C₆H₆N* + H* → aniline, +1.1 eV). What that leaves can differ from the calculated gap. On HfO₂ H₂O removes a better-held molecule of the layer in very roughly 10^-4 s (C₆H₆N* + H₂O → aniline + OH*, -0.2 eV). What that leaves can differ from the calculated gap.", "without the inhibitor": "By r²SCAN+rVV10, on NH-covered TaN the precursor is taken up by reacting (N–H* + Hf(NMe₂)₄ → N–Hf(NMe₂)₃* + HNMe₂), at about 10^-4 s⁻¹. On HfO₂ the precursor is taken up by reacting (O–H* + Hf(NMe₂)₄ → O–Hf(NMe₂)₃* + HNMe₂), at about 10^4 s⁻¹. Its calculated uptake is at least tenfold faster on HfO₂ by all 3 methods."}}, "run_times": {"about": "Measured hours of all the calculations that this pair draws on, most of which other records share. A card is a GPU.", "programs": ["dft", "dft", "PET-MAD-S 1.6.0", "simple-dftd3 1.7"], "r²SCAN+rVV10": {"core_hours": 2003.13}, "rev-vdW-DF2": {"core_hours": 56.47}, "optB88-vdW": {"core_hours": 69.55}, "HSE06-D3(BJ)": {"core_hours": 34.07, "card_hours": 0.3}, "ωB97M-V": {"core_hours": 98.83, "card_hours": 0.68}, "searches, and other runs": {"core_hours": 496.36, "card_hours": 0.3}}}